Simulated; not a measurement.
{"series": "Guests put into the same voids of amorphous Cu₅₀Ta₅₀, in which only the guest changes", "guest": "Ta", "host": "amorphous Cu₅₀Ta₅₀", "what": "One extra Ta atom, put in turn into each cell's roomiest void and the roomiest that lies 4.5 Å or more from that, and the lowest way that was found out of the place in which it comes to rest. That can be the site of a host atom, which it has pushed away. These are single hops, often uphill or with neighbours moving too, and not a path across the film.", "method": "Plane-wave PAW DFT in our DFT code, in neutral cells at the host's own lattice, with a Gaussian smearing of 0.1 eV and no vibrational terms. r²SCAN relaxed the atoms to about 0.025 eV/Å, and ran climbing-image elastic bands to 0.06, at the one k-point (¼, ¼, ¼) and without the program's default test that a top has only one unstable direction. Its energies are single points with a search for lower electronic states, on a shifted 2×2×2 mesh, with a smooth cutoff centred on 510 eV, and are extrapolated to no smearing. PBEsol and RPBE have the same structures, scaled to the host's volume in that functional, with no relaxation or search of their own, so a very low barrier can come out negative. They start from r²SCAN's state, or for a foreign guest from V to Ni afresh, with a moment on it.", "search": "The learned potential PET-MAD-S 1.6 let the guest fall, up to six times, to any lower state that it found within 2 Å or behind a barrier under 0.3 eV. It then pulled it in up to 16 directions until it rested in a well 2 Å or more away, and relaxed up to six of those paths. r²SCAN ran up to four of the lowest. From r²SCAN's start, another learned potential then made bands to up to 32 points around the guest, and r²SCAN ran up to three of the lowest. Where r²SCAN met a lower start, both searches proposed again from there, for up to six rounds in all. r²SCAN's lowest band from the last start that moves the guest 1.8 Å or more is given, with any that ends in a well preferred. In 1 of the voids a like guest's result pointed to a much lower path or site, so its path, or its whole structure with this guest in its place, was tried too, with more rounds from any lower start. ", "definitions": "The solution energy is the cell's with the guest, less the host's and that of an atom of the guest's element. Where the host relaxed to a lower state once the guest was taken out, that state is the reference (host_settled_by_eV). The barrier is the path's top over its start, and the top over the element is the sum of those two. Any settling of the glass along the path counts in its top and end. An element's reference is its crystal, relaxed in each functional: body-centred cubic Ta. A rate is (kT/h) exp(−barrier/kT), with that prefactor assumed, for a guest that is already at the start. It ignores the hop back, and so is no rate of diffusion. Neighbours lie within 0.45 Å of the sum of the two covalent radii. Charges and volumes are Bader's, and are null where the program warned of unstable basins at or beside the guest, and for Be, whose charges proved erratic. Moments are Hirshfeld's, and in a host that is otherwise no magnet a small one on the cell alone may be an artefact. atoms_near lists those within 3.6 Å of the guest, by their x, y and z from it in Å. band is at the one k-point, and gives each image's distance of the guest from its start in Å, and its energy in eV. Of the other bands, an unfinished one was usually stopped as too high, so its top is no saddle, and one to no well ends under 0.05 eV below its top. band's_warnings are the program's own codes. estimated_change_at_a_relaxed_volume_eV comes from the pressures and the bulk modulus, and isn't included in any value.", "lab_check": "This missed its check. In 16 scored cases in glasses of metals alone, the main method's mean barrier was on average 48% from the measured activation energy of diffusion (Hahn et al., 1987; Dörner and Mehrer, 1991; Sharma et al., 1994; Faupel et al., 2003; Rigoni et al., 2024), and too low in all, where our mark was 20%. So these single hops' barriers and rates shouldn't be taken for those of long-range diffusion. Changes between guests in one glass were off by a mean of 0.18 eV, or 65% of their measured size, and 8 of the 8 over 0.3 eV had the right sign. Ag's mean barrier in CuZr was 32% over a doubtful measurement that we had set aside beforehand. No solution energy was checked.", "known_errors": "Sites differ, so in nitrides and carbides a case's mean solution energy has a standard error of about 0.24 eV (34% of its typical size), and its mean barrier one of 0.23 eV (18%). In other hosts those are 0.16 eV (26%) and 0.18 eV (16%). A missed path leaves a barrier too high, and a missed site leaves a solution energy too high and usually its barrier too low. A settling of the glass that no run exposed counts as binding, and leaves a solution energy too low. The later rounds of the search lowered the first round's top by over 0.1 eV in 161 of 791 voids. In 5% of hops the motion across the top is chiefly the host's, so the barrier of the guest's own step may differ. In 15 cases, a search twice as hard from another seed moved 90 solution energies by a mean of 0.24 eV (31% of their mean size): 22 down and 14 up by over 0.1 eV, and at worst by 2.0. It moved 88 barriers by a mean of 0.29 eV (22% of their mean size): 22 down and 24 up by over 0.1 eV, and at worst by 2.5. It moved those 15 cases' mean barriers by a mean of 0.16 eV (12% of their mean size). Going from the one k-point to the mesh moved 1309 barriers of voids and vacancies by a mean of 0.05 eV (5% of their mean size), and a 3×3×3 mesh then moved 16 voids' barriers by a mean of 0.02 eV (1% of their mean size). VASP's r²SCAN, on the same structures, differed from 23 barriers by a mean of 0.005 eV (0.5% of their mean size). The test of a top's order left 13 voids' barriers unchanged, 12 of them in metallic glasses. Three more, in trial cells of nitrides, gave no comparison, as the repeat found a lower start. No larger cell was tried.", "the_host": {"cells": "3 periodic cells with no surface, chosen from four or five for a low energy and no strong Bragg peak, though so small a cell can be partly ordered or demixed. Learned potentials quenched them from the melt (NEP89, under 1 GPa, at about 2 K/ps; PET-MAD-S 1.6 at about 50 K/ps). The learned PET-MAD-S 1.6 annealed each briefly and kept whichever of 550 or more local disturbances, swaps of unlike atoms among them, lowered it, and r²SCAN relaxed it to about zero stress. Such a glass can still settle further, and a deposited film can be more porous, less pure or crystalline.", "atoms_in_a_cell": {"Cu": 50, "Ta": 50}, "in_r²SCAN_without_spin": {"density_g_cm3": 13.54, "one_cell's_rough_bulk_modulus_GPa": 190, "states_at_the_Fermi_level_per_eV_and_atom": 0.66}}, "over_the_voids": {"solution_energy_eV": {"count": 6, "mean": {"r²SCAN": 0.78, "PBEsol": 0.77, "RPBE": 0.79}, "r²SCAN's_range": [0.32], "r²SCAN's_standard_error": 0.14, "methods'_agreement_beyond_0.05_eV": {"on_each_member's_sign": {"agree": 6, "disagree": 0}, "on_each_pair's_order": {"agree": 12, "disagree": 1, "too_close_to_tell": 2}}}, "barrier_eV": {"count": 6, "mean": {"r²SCAN": 1.45, "PBEsol": 1.43, "RPBE": 1.26}, "r²SCAN's_range": [0.75, 1.93], "r²SCAN's_standard_error": 0.19, "methods'_agreement_beyond_0.05_eV": {"on_each_member's_sign": {"agree": 6, "disagree": 0}, "on_each_pair's_order": {"agree": 13, "disagree": 0, "too_close_to_tell": 2}}}, "top_over_the_element_eV": {"count": 6, "mean": {"r²SCAN": 2.23, "PBEsol": 2.2, "RPBE": 2.05}, "r²SCAN's_range": [2.59], "r²SCAN's_standard_error": 0.12, "methods'_agreement_beyond_0.05_eV": {"on_each_member's_sign": {"agree": 6, "disagree": 0}, "on_each_pair's_order": {"agree": 13, "disagree": 1, "too_close_to_tell": 1}}}}, "voids": [{"cell": 1, "took_the_site_of_a_host_atom": "Cu", "solution_energy_eV": {"r²SCAN": 0.93, "PBEsol": 0.82, "RPBE": 0.76}, "barrier_eV": {"r²SCAN": 1.41, "PBEsol": 1.43, "RPBE": 1.2}, "top_over_the_element_eV": {"r²SCAN": 2.34, "PBEsol": 2.25, "RPBE": 1.96}, "end_over_start_eV": {"r²SCAN": -0.33, "PBEsol": -0.26, "RPBE": -0.22}, "log10_of_the_hop's_rate_per_s": {"100 °C": {"r²SCAN": -6.1, "PBEsol": -6.4, "RPBE": -3.3, "spread": 3.1}, "400 °C": {"r²SCAN": 2.6, "PBEsol": 2.5, "RPBE": 4.2, "spread": 1.7}}, "in_r²SCAN": {"start's_distance_from_the_void_Å": 1.9, "at_the_start": {"neighbours": {"Cu": {"count": 11, "shortest_Å": 2.56, "mean_Å": 2.87}, "Ta": {"count": 4, "shortest_Å": 2.71, "mean_Å": 2.83}}, "charge_e": 0.6, "volume_Å³": 15.9, "moment_μB": 0.0}, "host_atoms_displaced_over_1_Å_at_the_start": {"Cu": 3}, "rise_in_the_cell's_pressure_on_insertion_GPa": 2.37, "estimated_change_at_a_relaxed_volume_eV": {"solution_energy": -0.14, "barrier": -0.07}, "at_the_top": {"neighbours": {"Cu": {"count": 9, "shortest_Å": 2.42, "mean_Å": 2.7}, "Ta": {"count": 5, "shortest_Å": 2.64, "mean_Å": 3.16}}, "charge_e": 0.82, "volume_Å³": 14.7, "moment_μB": 0.0, "atoms_near": "Cu -2.22 -0.94 -0.20; Cu 2.12 0.75 0.94; Cu -1.72 1.35 1.14; Cu -0.35 2.54 -0.53; Ta -0.25 -2.62 -0.14; Ta 1.41 0.68 -2.17; Cu 2.26 -1.40 -0.45; Cu -0.14 0.21 2.72; Cu -0.64 -1.08 -2.50; Cu -1.02 1.41 -2.49; Cu -1.36 -1.82 2.07; Ta 1.67 -1.74 2.27; Ta 0.70 2.69 2.09; Cu 2.11 2.74 -0.47"}, "moving_most_across_the_top": "Cu, 2.4 Å from the guest", "at_the_end": {"neighbours": {"Cu": {"count": 10, "shortest_Å": 2.48, "mean_Å": 2.81}, "Ta": {"count": 4, "shortest_Å": 2.55, "mean_Å": 2.87}}, "charge_e": 0.68, "volume_Å³": 15.5, "moment_μB": 0.0}, "jump_Å": 2.8, "neighbours_left_behind": 8, "other_atoms_that_moved_over_1_Å": ["Cu 3.0", "Cu 2.7", "Ta 2.6", "Cu 2.4", "Ta 1.8"], "band": [[0.0, 0.0], [0.3, 0.32], [0.5], [0.9, 1.22], [1.2, 1.39], [1.7, 1.15], [2.3, 0.97], [2.6, 0.83], [2.7, 0.49], [2.7, -0.11], [2.8, -0.21]], "other_bands'_tops_eV": ["1.39", "1.39", "2.20 (unfinished)", "2.25 (unfinished)"], "moved_with_spin": false, "rise_in_the_cell's_pressure_from_start_to_top_GPa": 0.52}}, {"cell": 1, "solution_energy_eV": {"PBEsol": 1.26, "RPBE": 1.22}, "barrier_eV": {"r²SCAN": 0.75, "PBEsol": 0.67, "RPBE": 0.55}, "top_over_the_element_eV": {"r²SCAN": 2.07, "PBEsol": 1.93, "RPBE": 1.77}, "end_over_start_eV": {"r²SCAN": 0.63, "PBEsol": 0.61, "RPBE": 0.47}, "log10_of_the_hop's_rate_per_s": {"100 °C": {"r²SCAN": 2.8, "PBEsol": 3.9, "RPBE": 5.5, "spread": 2.7}, "400 °C": {"r²SCAN": 7.6, "PBEsol": 8.1, "RPBE": 9.1, "spread": 1.5}}, "in_r²SCAN": {"start's_distance_from_the_void_Å": 0.6, "at_the_start": {"neighbours": {"Cu": {"count": 5, "shortest_Å": 2.47, "mean_Å": 2.64}, "Ta": {"count": 7, "shortest_Å": 2.52, "mean_Å": 2.92}}, "charge_e": 0.16, "volume_Å³": 16.3, "moment_μB": 0.0, "atoms_near": "Cu -1.72 1.24 -1.27; Cu 0.95 -0.97 2.12; Ta 1.79 -1.71 -0.45; Cu 0.40 2.47 -0.63; Ta -1.06 1.58 1.78; Ta -0.74 -1.39 -2.27; Ta -2.65 -0.74 0.49; Cu 2.41 1.03 -1.00; Cu 0.59 0.97 -2.57; Ta -0.58 -2.96 0.33; Ta 1.91 1.51 1.86"}, "host_atoms_displaced_over_1_Å_at_the_start": {"Ta": 1}, "rise_in_the_cell's_pressure_on_insertion_GPa": 2.48, "estimated_change_at_a_relaxed_volume_eV": {"solution_energy": -0.15, "barrier": -0.03}, "at_the_top": {"neighbours": {"Cu": {"count": 3, "shortest_Å": 2.48, "mean_Å": 2.81}, "Ta": {"count": 9, "shortest_Å": 2.47, "mean_Å": 2.91}}, "charge_e": -0.06, "volume_Å³": 17.5, "moment_μB": 0.0, "atoms_near": "Ta -2.30 0.92 0.04; Cu 1.78 0.68 1.59; Ta 0.71 -2.30 -0.93; Ta 2.29 0.56 -1.13; Ta -0.99 0.25 2.62; Cu 0.15 -2.19 1.98; Cu -0.79 2.34 -1.71; Ta -0.20 2.76 1.20; Ta -1.98 -1.35 -1.85; Ta 0.25 0.00 -3.05; Ta -2.32 -2.04 0.81; Ta 2.68 -1.71 1.27"}, "moving_most_across_the_top": "the guest", "at_the_end": {"neighbours": {"Cu": {"count": 3, "shortest_Å": 2.54, "mean_Å": 2.85}, "Ta": {"count": 10, "shortest_Å": 2.57, "mean_Å": 2.97}}, "charge_e": 0.01, "volume_Å³": 17.3, "moment_μB": 0.0}, "jump_Å": 2.56, "neighbours_left_behind": 5, "other_atoms_that_moved_over_1_Å": ["Ta 1.6"], "band": [[0.0, 0.0], [0.4, 0.11], [0.8, 0.29], [1.1, 0.64], [1.5, 0.79], [1.8], [2.1, 0.77], [2.4, 0.65], [2.6, 0.59]], "other_bands'_tops_eV": ["0.86", "1.22 (unfinished)", "1.53 (unfinished)", "1.53 (unfinished)", "1.62 (unfinished)"], "moved_with_spin": false, "rise_in_the_cell's_pressure_from_start_to_top_GPa": 0.23}}, {"cell": 2, "took_the_site_of_a_host_atom": "Cu", "solution_energy_eV": {"r²SCAN": 0.32, "PBEsol": 0.3, "RPBE": 0.56}, "barrier_eV": {"r²SCAN": 1.93, "PBEsol": 1.9, "RPBE": 1.69}, "top_over_the_element_eV": {"r²SCAN": 2.25, "PBEsol": 2.2, "RPBE": 2.25}, "end_over_start_eV": {"r²SCAN": 1.64, "PBEsol": 1.63, "RPBE": 1.4}, "log10_of_the_hop's_rate_per_s": {"100 °C": {"r²SCAN": -13.2, "PBEsol": -12.8, "RPBE": -10.0, "spread": 3.2}, "400 °C": {"r²SCAN": -1.3, "PBEsol": -1.1, "RPBE": 0.5, "spread": 1.8}}, "in_r²SCAN": {"start's_distance_from_the_void_Å": 1.4, "at_the_start": {"neighbours": {"Cu": {"count": 13, "shortest_Å": 2.73, "mean_Å": 2.9}, "Ta": {"count": 4, "shortest_Å": 2.79, "mean_Å": 3.07}}, "charge_e": 0.87, "volume_Å³": 16.2, "moment_μB": 0.0, "atoms_near": "Cu 1.12 -2.18 -1.20; Cu -2.48 -1.08 -0.63; Cu 1.70 -0.25 -2.18; Cu 1.47 -0.06 2.36; Cu -0.84 -1.13 -2.41; Ta 0.67 2.28 1.46; Cu -0.83 0.20 2.68; Cu 2.41 -1.46 0.60; Ta -2.46 1.23 0.90; Cu -2.17 0.95 -1.79; Cu 0.09 1.21 -2.73; Cu 2.83 0.87 0.50; Cu 0.29 -2.23 2.06; Cu -0.91 -2.90 -0.40; Cu -1.98 -1.71 1.67; Ta -0.85 2.88 -1.01; Ta 2.00 2.39 -1.45"}, "host_atoms_displaced_over_1_Å_at_the_start": {"Cu": 2}, "rise_in_the_cell's_pressure_on_insertion_GPa": 1.9, "estimated_change_at_a_relaxed_volume_eV": {"solution_energy": -0.09, "barrier": -0.06}, "at_the_top": {"neighbours": {"Cu": {"count": 10, "shortest_Å": 2.46, "mean_Å": 2.71}, "Ta": {"count": 4, "shortest_Å": 2.97, "mean_Å": 3.36}}, "charge_e": 1.03, "volume_Å³": 15.1, "moment_μB": 0.0, "atoms_near": "Cu 0.40 -1.67 -1.77; Cu 1.76 -1.64 0.54; Cu -2.10 1.19 -0.53; Cu 0.68 -0.26 2.41; Cu -1.72 0.38 1.90; Cu -0.41 1.05 -2.38; Cu 0.55 2.57 -0.30; Cu 2.68 0.68 0.34; Ta -0.81 -2.35 1.63; Cu 2.06 1.40 -1.90; Ta -3.08 -1.02 0.00; Cu 1.77 1.98 2.06; Cu -0.42 2.30 2.61; Ta -2.05 -1.17 -2.62"}, "moving_most_across_the_top": "Cu, 2.5 Å from the guest", "at_the_end": {"neighbours": {"Cu": {"count": 11, "shortest_Å": 2.46, "mean_Å": 2.85}, "Ta": {"count": 4, "shortest_Å": 2.87, "mean_Å": 3.05}}, "charge_e": 0.94, "volume_Å³": 15.7, "moment_μB": 0.0}, "jump_Å": 2.8, "neighbours_left_behind": 9, "other_atoms_that_moved_over_1_Å": ["Cu 2.7", "Cu 2.5", "Cu 1.7", "Cu 1.0"], "band": [[0.0, 0.0], [0.2, 0.24], [0.5, 0.83], [0.8, 1.12], [1.1], [1.4, 1.02], [1.5, 1.01], [1.8, 1.49], [2.2, 1.9], [2.6, 1.57], [2.8, 1.67]], "band's_warnings": ["neb_end_point"], "other_bands'_tops_eV": ["3.43 (unfinished)"], "moved_with_spin": false, "rise_in_the_cell's_pressure_from_start_to_top_GPa": 0.55}}, {"cell": 2, "took_the_site_of_a_host_atom": "Cu", "solution_energy_eV": {"r²SCAN": 0.67, "PBEsol": 0.73, "RPBE": 0.79}, "barrier_eV": {"r²SCAN": 1.92, "PBEsol": 1.89, "RPBE": 1.55}, "top_over_the_element_eV": {"r²SCAN": 2.59, "PBEsol": 2.62, "RPBE": 2.34}, "end_over_start_eV": {"r²SCAN": 0.02, "PBEsol": -0.07, "RPBE": -0.13}, "log10_of_the_hop's_rate_per_s": {"100 °C": {"r²SCAN": -13.0, "PBEsol": -12.7, "RPBE": -8.1, "spread": 4.9}, "400 °C": {"r²SCAN": -1.2, "PBEsol": -1.0, "RPBE": 1.5, "spread": 2.7}}, "in_r²SCAN": {"start's_distance_from_the_void_Å": 2.1, "at_the_start": {"neighbours": {"Cu": {"count": 4, "shortest_Å": 2.47, "mean_Å": 2.78}, "Ta": {"count": 9, "shortest_Å": 2.56, "mean_Å": 3.01}}, "charge_e": 0.32, "volume_Å³": 16.9, "moment_μB": 0.0, "atoms_near": "Cu 1.55 -0.77 1.77; Ta -2.31 -0.83 0.72; Cu 0.21 2.51 -0.95; Ta 2.69 0.59 -0.35; Cu -1.29 -1.63 -1.88; Ta 1.30 -0.80 -2.37; Ta -1.96 1.02 -1.88; Ta 1.25 2.17 1.52; Ta -1.07 0.77 2.86; Cu 2.30 -2.12 -0.41; Ta -0.33 -3.15 0.23; Ta -1.94 2.43 0.77; Ta -0.43 -2.05 2.86"}, "host_atoms_displaced_over_1_Å_at_the_start": {"Cu": 3}, "rise_in_the_cell's_pressure_on_insertion_GPa": 2.3, "estimated_change_at_a_relaxed_volume_eV": {"solution_energy": -0.13, "barrier": -0.09}, "at_the_top": {"neighbours": {"Cu": {"count": 4, "shortest_Å": 2.72, "mean_Å": 2.91}, "Ta": {"count": 9, "shortest_Å": 2.62, "mean_Å": 2.95}}, "charge_e": 0.1, "volume_Å³": 17.6, "moment_μB": 0.0, "atoms_near": "Ta -2.52 -0.72 -0.04; Ta 0.33 0.05 -2.65; Cu 1.79 -1.33 1.55; Ta -1.41 0.77 2.28; Ta 2.51 0.91 -0.87; Ta 1.03 2.47 0.88; Cu 1.92 -1.86 -0.94; Cu 0.22 2.41 -1.59; Ta -0.73 -2.07 1.99; Ta -2.08 2.40 0.15; Ta -0.63 -3.06 -0.60; Cu 1.00 0.60 2.98; Ta -2.18 1.05 -2.54; Cu -1.60 -1.65 -2.73"}, "moving_most_across_the_top": "Cu, 2.7 Å from the guest", "at_the_end": {"neighbours": {"Cu": {"count": 5, "shortest_Å": 2.64, "mean_Å": 2.68}, "Ta": {"count": 8, "shortest_Å": 2.58, "mean_Å": 2.95}}, "charge_e": 0.26, "volume_Å³": 16.3, "moment_μB": 0.0}, "jump_Å": 2.15, "neighbours_left_behind": 4, "other_atoms_that_moved_over_1_Å": ["Ta 2.6", "Cu 2.4", "Cu 2.4", "Cu 2.3", "Cu 2.1"], "band": [[0.0, 0.0], [0.2, 1.25], [0.2, 1.51], [0.8, 1.88], [1.9, 0.56], [2.2, 0.55], [2.1, 0.09]], "other_bands'_tops_eV": ["2.20", "2.42 (unfinished)", "2.49 (unfinished)", "2.71 (unfinished)", "2.87 (unfinished)"], "moved_with_spin": false, "rise_in_the_cell's_pressure_from_start_to_top_GPa": 0.71}}, {"cell": 3, "took_the_site_of_a_host_atom": "Cu", "solution_energy_eV": {"PBEsol": 0.87, "RPBE": 0.91}, "barrier_eV": {"PBEsol": 1.54, "RPBE": 1.41}, "top_over_the_element_eV": {"PBEsol": 2.41, "RPBE": 2.32}, "end_over_start_eV": {"PBEsol": 0.33, "RPBE": 0.27}, "log10_of_the_hop's_rate_per_s": {"100 °C": {"r²SCAN": -8.1, "PBEsol": -7.9, "RPBE": -6.2, "spread": 1.9}, "400 °C": {"r²SCAN": 1.5, "PBEsol": 1.6, "RPBE": 2.6, "spread": 1.1}}, "in_r²SCAN": {"start's_distance_from_the_void_Å": 3.3, "at_the_start": {"neighbours": {"Cu": {"count": 6, "shortest_Å": 2.49, "mean_Å": 2.62}, "Ta": {"count": 8, "shortest_Å": 2.89, "mean_Å": 3.19}}, "charge_e": 0.75, "volume_Å³": 15.9, "moment_μB": 0.0, "atoms_near": "Cu -0.71 -0.09 -2.38; Cu 0.97 1.54 1.76; Cu -0.45 -2.43 0.71; Cu -2.50 0.34 0.66; Cu 1.82 -1.96 -0.20; Cu -2.12 -1.66 -0.96; Ta -0.88 -0.21 2.75; Ta 1.60 2.39 -0.66; Ta 2.10 -0.05 -2.07; Ta -1.63 2.32 -1.09; Ta 3.08 0.32 0.63; Ta 0.23 -2.59 -2.08; Ta 1.78 -1.40 2.53"}, "host_atoms_displaced_over_1_Å_at_the_start": {"Cu": 5, "Ta": 1}, "rise_in_the_cell's_pressure_on_insertion_GPa": 2.45, "estimated_change_at_a_relaxed_volume_eV": {"solution_energy": -0.14, "barrier": -0.05}, "at_the_top": {"neighbours": {"Cu": {"count": 6, "shortest_Å": 2.39, "mean_Å": 2.75}, "Ta": {"count": 8, "shortest_Å": 2.69, "mean_Å": 3.2}}, "charge_e": 0.7, "volume_Å³": 16.8, "moment_μB": 0.0}, "moving_most_across_the_top": "Cu, 2.8 Å from the guest", "at_the_end": {"neighbours": {"Cu": {"count": 7, "shortest_Å": 2.51, "mean_Å": 2.88}, "Ta": {"count": 8, "shortest_Å": 2.82, "mean_Å": 3.14}}, "charge_e": 0.69, "volume_Å³": 16.8, "moment_μB": 0.0}, "jump_Å": 2.27, "neighbours_left_behind": 6, "other_atoms_that_moved_over_1_Å": ["Cu 2.1", "Cu 2.1", "Ta 2.0", "Cu 2.0", "Cu 1.8", "Cu 1.6", "Cu 1.5"], "band": [[0.0, 0.0], [0.1, 0.17], [0.2, 0.44], [0.2, 0.2], [0.1, 0.66], [0.3, 1.05], [0.8, 1.47], [1.2, 1.46], [1.6, 1.53], [2.1, 0.97], [2.3, 0.48]], "other_bands'_tops_eV": ["1.83 (unfinished)", "1.83 (unfinished)", "2.08 (unfinished)", "2.77 (unfinished)"], "moved_with_spin": false, "rise_in_the_cell's_pressure_from_start_to_top_GPa": 0.41}}, {"cell": 3, "took_the_site_of_a_host_atom": "Cu", "solution_energy_eV": {"PBEsol": 0.64, "RPBE": 0.51}, "barrier_eV": {"PBEsol": 1.14, "RPBE": 1.17}, "top_over_the_element_eV": {"PBEsol": 1.79, "RPBE": 1.68}, "end_over_start_eV": {"PBEsol": -0.2, "RPBE": 0.01}, "log10_of_the_hop's_rate_per_s": {"100 °C": {"r²SCAN": -2.6, "PBEsol": -2.5, "RPBE": -2.9, "spread": 0.4}, "400 °C": {"r²SCAN": 4.5, "PBEsol": 4.6, "RPBE": 4.4, "spread": 0.2}}, "host_settled_by_eV": {"r²SCAN": 0.19}, "in_r²SCAN": {"start's_distance_from_the_void_Å": 1.7, "at_the_start": {"neighbours": {"Cu": {"count": 7, "shortest_Å": 2.7, "mean_Å": 2.96}, "Ta": {"count": 7, "shortest_Å": 2.6, "mean_Å": 2.88}}, "charge_e": 0.2, "volume_Å³": 17.2, "moment_μB": 0.0, "atoms_near": "Ta 0.76 -0.81 2.34; Cu 2.55 -0.77 -0.44; Cu -0.36 -2.07 -1.73; Ta -2.01 0.20 -1.85; Cu 1.16 -0.31 -2.49; Ta 0.14 2.22 -1.64; Ta 0.04 2.11 1.96; Cu 1.18 -2.68 0.19; Ta -1.34 -2.41 1.02; Ta -2.07 2.13 0.30; Cu 2.06 2.18 0.04; Cu 2.77 0.65 1.53; Ta -2.05 -0.07 2.54; Cu -3.37 -0.38 0.25"}, "host_atoms_displaced_over_1_Å_at_the_start": {"Cu": 3, "Ta": 1}, "rise_in_the_cell's_pressure_on_insertion_GPa": 2.48, "estimated_change_at_a_relaxed_volume_eV": {"solution_energy": -0.13, "barrier": -0.04}, "at_the_top": {"neighbours": {"Cu": {"count": 9, "shortest_Å": 2.44, "mean_Å": 2.78}, "Ta": {"count": 4, "shortest_Å": 2.68, "mean_Å": 2.97}}, "charge_e": 0.73, "volume_Å³": 15.8, "moment_μB": 0.0}, "moving_most_across_the_top": "the guest", "at_the_end": {"neighbours": {"Cu": {"count": 8, "shortest_Å": 2.55, "mean_Å": 2.72}, "Ta": {"count": 6, "shortest_Å": 2.74, "mean_Å": 3.15}}, "charge_e": 0.7, "volume_Å³": 15.8, "moment_μB": 0.0}, "jump_Å": 2.77, "neighbours_left_behind": 7, "other_atoms_that_moved_over_1_Å": ["Cu 3.0", "Cu 2.8", "Cu 2.3", "Cu 2.3", "Cu 2.3", "Cu 2.3", "Ta 2.0"], "band": [[0.0, 0.0], [0.2, 0.15], [0.5, 0.46], [0.7, 0.79], [0.9, 1.01], [1.2, 1.15], [1.7], [2.2, 0.96], [2.6, 0.39], [2.7, 0.07], [2.8, -0.17]], "other_bands'_tops_eV": ["1.72", "2.26 (unfinished)", "2.30 (unfinished)", "3.02 (unfinished)"], "moved_with_spin": false, "rise_in_the_cell's_pressure_from_start_to_top_GPa": 0.35}}], "run_times": ["a search for paths on the learned potential PET-MAD-S 1.6 (101 atoms): 2,889 s on 16 vCPUs (AMD EPYC).", "r²SCAN relaxations and elastic bands in our DFT code, for a guest in a void, 9 runs (101 atoms): 447 to 5,410 s each on 16 vCPUs (AMD EPYC, AMD EPYC 9755, Intel Xeon).", "searches for saddles and their ends with a learned potential, and not DFT, 7 runs (101 atoms): 37 to 108 s each on one shared H100.", "r²SCAN relaxations and elastic bands in our DFT code, for a guest in a void, 6 runs (101 atoms): 48 to 114 s each on one H100.", "a search for paths on the learned potential PET-MAD-S 1.6 (101 atoms): 2,368 s on 4 vCPUs (AMD EPYC).", "searches for lower electronic states, and single points in r²SCAN, PBEsol and RPBE, in our DFT code, 6 runs (100 to 101 atoms): 58 to 161 s each on one H100.", "searches for lower electronic states, and single points in r²SCAN, PBEsol and RPBE, in our DFT code, 2 runs (100 to 101 atoms): 3,674 to 10,143 s each on 16 vCPUs (AMD EPYC 9755).", "r²SCAN relaxation of an element's crystal in our DFT code (1 atoms): 11 s on 8 vCPUs (AMD EPYC).", "PBEsol relaxation of an element's crystal in our DFT code (1 atoms): 8 s on 8 vCPUs (AMD EPYC).", "RPBE relaxation of an element's crystal in our DFT code (1 atoms): 9 s on 8 vCPUs (AMD EPYC).", "searches for lower electronic states, and single points in r²SCAN, PBEsol and RPBE, in our DFT code, 2 runs (100 atoms): 49 to 52 s each on one H200."]}